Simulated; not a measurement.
{"formula": "Na3VB6O13", "space_group": "P2_12_12_1", "property": "relaxed structure and ground state", "method": {"name": "PBE", "program": "VASP 6.6.1", "in_general": "The crystal is relaxed with density functional theory in VASP, a plane-wave PAW code, using PBE, a GGA functional, with spin. DFT starts from a learned potential's guess (PET-MAD or PET-OMat) where that lies near the starting structure, and from the starting structure too where the guess goes far. A few collinear magnetic orders are tried wherever a moment survives, and the relaxation keeps the starting symmetry unless such an order lowers it. All this is at 0 K, for perfectly ordered crystals, without zero-point energy, spin–orbit coupling, a Hubbard U or long-range dispersion forces. VASP gives the energies, forces and stresses, and our own optimiser moves the atoms and the cell, with the stress corrected for the finite cutoff."}, "values": {"volume_Å3_per_atom": 11.25, "density_g_per_cm3": 2.52, "formation_energy_eV_per_atom": -2.373, "band_gap_eV": 3.49, "least_direct_gap_eV": 3.49, "magnetic_order": "none"}, "structure": {"cell": {"a": 7.776, "b": 10.34, "c": 12.875}, "sites": [["Na", "4a", 0.126, 0.0028, 0.0251], ["Na", "4a", 0.2326, 0.296, 0.2584], ["Na", "4a", 0.2321, 0.7284, 0.2569], ["V", "4a", 0.0498, 0.9811, 0.7448], ["B", "4a", 0.0211, 0.63, 0.0738], ["B", "4a", 0.0225, 0.3711, 0.0739], ["B", "4a", 0.0993, 0.0018, 0.2797], ["B", "4a", 0.2077, 0.2771, 0.5044], ["B", "4a", 0.2137, 0.7241, 0.5003], ["B", "4a", 0.2125, 0.5023, 0.9406], ["O", "4a", 0.0193, 0.8295, 0.7816], ["O", "4a", 0.04, 0.1174, 0.3176], ["O", "4a", 0.0355, 0.073, 0.8493], ["O", "4a", 0.0386, 0.8863, 0.3177], ["O", "4a", 0.1203, 0.8362, 0.4937], ["O", "4a", 0.0952, 0.5004, 0.0362], ["O", "4a", 0.1242, 0.1617, 0.4926], ["O", "4a", 0.1133, 0.525, 0.8449], ["O", "4a", 0.166, 0.3882, 0.4499], ["O", "4a", 0.1564, 0.7258, 0.073], ["O", "4a", 0.1599, 0.2765, 0.0753], ["O", "4a", 0.1921, 0.6204, 0.4333], ["O", "4a", 0.2228, 0.0005, 0.2021]], "relaxed_in": "PBE", "starting_structure": "a measured one from the Crystallography Open Database", "before_relaxation": {"space_group": "P2_12_12_1", "cell": {"a": 7.736, "b": 10.188, "c": 12.57}, "sites": [["Na", "4a", 0.1306, 0.0018, 0.0246], ["Na", "4a", 0.2315, 0.2884, 0.2622], ["Na", "4a", 0.236, 0.721, 0.2615], ["V", "4a", 0.0479, 0.9927, 0.7483], ["B", "4a", 0.0315, 0.6298, 0.0751], ["B", "4a", 0.0324, 0.3701, 0.0746], ["B", "4a", 0.096, 0.0005, 0.2776], ["B", "4a", 0.1987, 0.2742, 0.5053], ["B", "4a", 0.1994, 0.726, 0.5051], ["B", "4a", 0.225, 0.5015, 0.9411], ["O", "4a", 0.0269, 0.8519, 0.8116], ["O", "4a", 0.0315, 0.117, 0.3147], ["O", "4a", 0.0365, 0.1083, 0.8386], ["O", "4a", 0.0358, 0.884, 0.3163], ["O", "4a", 0.108, 0.8393, 0.4981], ["O", "4a", 0.11, 0.4998, 0.0392], ["O", "4a", 0.1118, 0.1585, 0.4954], ["O", "4a", 0.124, 0.5103, 0.8428], ["O", "4a", 0.1614, 0.3841, 0.4459], ["O", "4a", 0.1652, 0.7283, 0.0754], ["O", "4a", 0.1669, 0.2728, 0.077], ["O", "4a", 0.1709, 0.6195, 0.4392], ["O", "4a", 0.2247, 0.0007, 0.2017]]}}, "measured": ["The calculation began from the structure of COD 4502270 (Fan et al., Crystal Growth & Design, 2009, doi:10.1021/cg900877h)."], "notes_on_the_results": {"notes": ["Relaxed Na₃VB₆O₁₃: space group P2_12_12_1, 92 atoms in the primitive cell, 11.25 Å³ per atom, 2.52 g/cm³", "Neighbours: Na1 and Na3 have 8 O at 2.35 to 3.10 Å [more O from 3.36 Å]. Na2 has 8 O (6 at 2.34 to 2.69 and 2 at 3.05 to 3.14 Å) [1 more O at 3.42 Å]. V has 4 O at 1.65 to 1.86 Å [VO₄ tetrahedron, uneven bonds, angles 104 to 117°]. B1, B2 and B6 have 4 O at 1.45 to 1.54 Å. B3, B4 and B5 have 3 O at 1.37 to 1.39 Å. O1 has 1 V at 1.66 Å and 2 Na at 2.34 and 2.36 Å. O2, O4 and O9 have 2 B at 1.37 to 1.48 Å (121 to 122° apart) and 2 Na at 2.35 to 2.69 Å. O3 has 1 V at 1.65 Å and 3 Na (1 at 2.48, 1 at 2.98 and 1 at 3.05 Å). O5 and O7 have 2 B at 1.37 to 1.46 Å (129 to 131° apart) and 1 Na at 2.61 to 2.62 Å. O6 has 3 B (2 at 1.53 and 1 at 1.54 Å). O8 and O13 have 1 B at 1.39 to 1.47 Å, 1 V at 1.77 to 1.86 Å (B–O–V 116 to 151°) and 2 Na (1 at 2.40 to 2.47 and 1 at 2.90 to 3.10 Å). O10 and O11 have 2 B at 1.38 to 1.45 Å (121 to 123° apart) and 2 Na (1 at 2.43 to 2.44 and 1 at 2.91 to 2.94 Å). O12 has 2 B at 1.39 and 1.47 Å (124° apart) and 2 Na at 2.55 and 2.81 Å. The shortest Na–B distance is 2.99 Å, Na–V 3.29 Å and Na–Na 3.69 Å.", "DFT ends in this structure both from the starting structure and from a learned potential's guess.", "Formation energy: −2.373 eV per atom, from bcc Na (space group Im-3m), bcc V (space group Im-3m), α-rhombohedral B (space group R-3m) and O₂ molecules.", "Magnetism: no moments survive from a start with parallel spins.", "Band gap (PBE): 3.49 eV, direct, at Γ."]}, "run_times": {"this_calculation": ["The learned potential PET-OMat, first guess at the structure, which DFT may not use (92 atoms): 46 s on 4 vCPUs (AMD EPYC).", "VASP, PBE single point, 3 runs (92 atoms): from 11 min to 16 min (both of those: 8 k-points, spin-polarised, light settings) on 32 vCPUs, summing to 42 min.", "The learned potential PET-OMat, finite-difference Hessian to precondition DFT's relaxation, 2 runs (92 atoms): 45 to 50 s each on 4 vCPUs (AMD EPYC).", "VASP, PBE relaxation, 2 runs (92 atoms): 32 min (8 k-points, 5 steps) and 41 min (4 k-points, 9 steps) on 32 vCPUs.", "VASP, PBE single point with band energies (92 atoms, 12 k-points, bands at 32 k-points): 37 min on 32 vCPUs (AMD EPYC).", "Together these used 81 vCPU-hours."]}}